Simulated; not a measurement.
{"formula": "Ag2CdGeTe3Se", "space_group": "Cm", "property": "point defect", "of": {"defect": "Te vacancy", "site": ["Te", "4b", 0.1229, 0.234, 0.7317]}, "method": {"name": "r²SCAN+rVV10 supercell at one k-point, searched from several starting structures in PBEsol, corrected for its size, and set against HSE06's band edges", "program": "VASP 6.6.1, with our DFT code for the band edges and the permittivity, and pydefect 0.10.1 for the correction", "known_error": "Seven anion vacancies' levels were 0.6 eV from measured ones on average; formation energies were 0.5 eV off for Schottky and Frenkel pairs, nearly all in halides, and a like calculation of neutral oxygen vacancies was 0.8 eV off."}, "notes": ["Charges from +2 to 0 were calculated, in a supercell of 48 atoms whose images lie 11.6 Å apart. There, at one mean-value k-point, away from Γ, VASP relaxed eight defect structures with PBEsol, and then, with r²SCAN+rVV10, the best at each charge that the defect held. A relaxation stops, often at its first step in the second functional, once it is predicted to gain under 4 meV more in the first or 8 meV in the second, and that gain is counted. One that runs out of steps may have up to 50 meV left. The size correction (after Kumagai and Oba) uses a static permittivity of 11.3 to 12.0 by axis, from our DFT code's perturbation theory with r²SCAN. That functional gives this crystal a direct gap of only 0.30 eV, so the permittivity is a rough one, from a coarse k-mesh that avoids the points of high symmetry. Of two sites it is on the one that is lowest at a charge of +2, by 0.10 eV in PBEsol. Its other charges were started only there, and on another site its levels may differ.", "The remaining notes are on the crystal's structure and ground state.", "The ground state's two gaps alone don't show whether spin–orbit coupling has inverted the bands.", "r²SCAN+rVV10 puts Cu's and Ag's filled d levels too high, so such a compound's gap is typically 0.6 to 1.1 eV too narrow, and can close.", "With spin–orbit coupling a gap in r²SCAN+rVV10 is usually too narrow, unless the bands are inverted, so it needn't be nearer the real one than the gap without."], "caution": "Some of these results are doubtful; see the notes after them.", "structure": {"cell": {"a": 8.714, "b": 8.848, "c": 7.561, "beta": 124.39}, "sites": [["Ag", "4b", 0, 0.2339, 0], ["Cd", "2a", 0.5094, 0, 0.4776], ["Ge", "2a", 0.0196, 0, 0.4802], ["Te", "2a", 0.6554, 0, 0.2217], ["Te", "4b", 0.1229, 0.234, 0.7317], ["Se", "2a", 0.1312, 0, 0.2537]], "relaxed_in": "r²SCAN+rVV10", "starting_structure": "a calculated one from the Open Quantum Materials Database"}, "values": {"host_band_gap_eV": 0.64, "stable_charges": [0], "further_charges_may_be_stable": true, "transition_levels": [], "formation_energy_with_fermi_level_at_valence_band_top_eV": {"+2": 1.88, "+1": 1.91, "0": 1.6}, "formation_energy_with_fermi_level_in_mid_gap_eV": 1.6, "growth_for_these_energies": {"favours_the_defect": "most", "chemical_potentials_from_elements_at_0_K_eV": {"Te": 0.0}, "in_equilibrium_with": ["the phases into which the crystal would decompose, in its place", "elemental Te"]}}, "ground_state": {"method": "r²SCAN+rVV10", "program": "our DFT code", "energy_above_hull_meV_per_atom": 27, "magnetic_order": "none"}, "notes_on_the_results": {"notes": ["Aligned by the mean electrostatic potential, HSE06's valence-band top lies 0.27 eV below r²SCAN+rVV10's, and its conduction-band bottom 0.14 eV above r²SCAN+rVV10's, whose gap is 0.23 eV with the supercell's settings. These values leave out spin–orbit coupling, which narrows the ground state's gap by 0.11 eV. Unless it is said below, a deep level stays put while those edges move, so its depth changes by that edge's shift.", "The defect is neutral at every Fermi level, with no level in the gap. No positive state was found to be stable in the gap (though the crossing (+2/0) lies only 0.14 eV inside the valence band).", "At a charge of 0, its nearest Ge (at first 2.60 Å away) moves about 0.55 Å inwards, its 2 nearest Ag (at first 2.73 to 2.78 Å away) move by 0.2 to 0.7 Å outwards, and its nearest Cd (at first 2.84 Å away) moves about 0.65 Å outwards.", "At a charge of +2 it or the atoms near it can rearrange, but the best such structure that was found misses being stable by 0.28 eV where it comes nearest: its nearest Ge (at first 2.60 Å away) moves about 0.45 Å outwards, its 2 nearest Ag (at first 2.73 to 2.78 Å away) move by 0.4 to 0.8 Å outwards, and its nearest Cd (at first 2.84 Å away) moves about 0.9 Å outwards.", "These energies put the crystal 27 meV per atom above its competing phases of other formulas, which is within the functional's error, so it is taken as level with them, which narrows the chemical potentials' range or fixes them.", "No run was made at a negative charge, since the search stops where PBEsol shows no level of the defect's own for more electrons, so such a state isn't ruled out. Not every starting structure settled in the search for a distortion that traps an electron at a charge of +2, so a lower state at a charge of +1 may have been missed.", "These further numbers aren't settled. At a charge of +1 the search for a trapped electron found one that is bound by 0.36 eV, but its level reached the gap's other edge, where this method can't follow it. The distortion that traps the electron costs 0.26 eV, so that its light would peak at 0.01 eV.", "At a charge of +1, where it isn't stable, the last carriers may be the band's own, which only so small a cell holds near the defect."]}, "run_times": {"this_property": ["Our DFT code, r²SCAN single point, 2 runs (8 atoms): 9 s (36 k-points) and 26 s (180 k-points) on 4 vCPUs (AMD EPYC).", "Our DFT code, r²SCAN single point with band energies (8 atoms, 100 k-points, bands at 147 k-points): 17 s on 16 vCPUs (AMD EPYC).", "Our DFT code, r²SCAN single point with band energies, 3 runs (8 atoms): from 18 s (75 k-points, bands at 4 k-points) to 22 s (100 k-points, bands at 30 k-points) on 4 vCPUs (AMD EPYC), summing to 59 s.", "Our DFT code, HSE06 single point with band energies, 2 runs (8 atoms, 75 k-points): 2.5 min (bands at 3 k-points) and 5.2 min (bands at 5 k-points) on 16 vCPUs (AMD EPYC).", "Our DFT code, HSE06 single point (8 atoms, 75 k-points): 2.1 min on 16 vCPUs (AMD EPYC).", "Our DFT code, r²SCAN DFPT permittivity and Born charges with their ground state (8 atoms, 32 k-points): 3.3 min on 16 vCPUs (AMD EPYC).", "Our DFT code, r²SCAN DFPT Γ-point phonons with their ground state (8 atoms, 32 k-points): 12 min on 16 vCPUs (AMD EPYC).", "pydefect, finite-size charge corrections, 13 runs: 2 to 4 s each on 4 vCPUs (Intel Xeon), summing to 34 s.", "Its runs, timed or not, include those on the perfect crystal, and any on an element, but not those behind its hull of competing phases."]}}